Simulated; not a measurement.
{"formula": "LiCl", "space_group": "Fm-3m", "property": "sound speeds, the Debye temperature, and rough estimates of the thermal conductivity", "method": {"name": "Christoffel's equation for sound, starting from the crystal as relaxed in PBE", "program": "dft", "run_in": "PBE", "by_quantity": ["Debye temperature, longitudinal speed of sound, transverse speed of sound: PBE, from the elastic constants"], "in_general": "The elastic constants, from strained cells in the ground state's own method, give the speeds and the Debye temperature. Cahill's model gives the conductivity of a glass, and Slack's formula a rough one for the crystal, with no scattering calculated and the anharmonicity guessed from Poisson's ratio. In our test on 51 measured crystals, with r²SCAN's elastic constants, Slack's was typically off by a factor of 2.6, either way. The ground state's own program gives the stresses. Our own scripts fit the elastic constants to them, and apply the published formulas."}, "structure": {"cell": {"a": 5.15}, "sites": [["Li", "4a", 0, 0, 0], ["Cl", "4b", 0.5, 0.5, 0.5]], "relaxed_in": "PBE", "starting_structure": "a measured one from the Crystallography Open Database"}, "values": {"longitudinal_sound_speed_of_a_polycrystal_in_km/s": 5.35, "shear_sound_speed_of_a_polycrystal_in_km/s": 3.14, "Debye_mean_of_the_sound_speeds_in_km/s": 3.46, "highest_sound_speed_in_any_direction_in_km/s": 5.62, "lowest_sound_speed_in_any_direction_in_km/s": 2.69, "acoustic_impedance_of_a_polycrystal_in_MRayl": 11.0, "Debye_temperature_from_the_elastic_constants_in_K": 400, "least_lattice_thermal_conductivity_at_300_K_by_Cahill's_model_in_W/(m_K)": 0.88, "lattice_thermal_conductivity_at_300_K_by_Slack's_formula_in_W/(m_K)": 11.4}, "notes_on_the_results": {"notes": ["Sound, from the elastic constants by the DFT code's PBE: in a polycrystal 5.35 km/s lengthwise and 3.14 in shear, from a bulk modulus of 31.9 GPa, a shear modulus of 20.3 GPa and a density of 2.06 g/cm³. Its acoustic impedance is 11.0 MRayl.", "The three waves' speeds in km/s are 5.01, 3.48 and 3.48 along a. Over all directions they range from 2.69 to 5.62.", "Debye temperature: 400 K, from a mean speed of 3.46 km/s, which is over the single crystal's directions and weights the slowest waves most.", "Cahill's model gives 0.88 W/(m K) at 300 K for the conductivity that its lattice would have as a glass, which is roughly the least that it could have.", "Slack's formula gives 11 W/(m K) at 300 K, for 2 atoms in the primitive cell and a Grüneisen parameter of 1.44, which is only guessed from Poisson's ratio, 0.24. No scattering of phonons was calculated."]}, "run_times": {"this_calculation": ["PBE relaxation in a fixed cell for the elastic constants, 2 runs (2 atoms, 8×8×8 k-mesh, 1 step): 1 s each on 4 vCPUs (Intel Xeon)."]}}